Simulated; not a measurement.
{"material": "amorphous As₂₄Ga₁₄Sb₁₄Se₄₈", "nominal_atomic_percent": {"As": 24.0, "Ga": 14.0, "Sb": 14.0, "Se": 48.0}, "how_its_cells_were_made": "A learned potential (a NEP) cooled 6 melts of about 100 atoms (starting temperature 1200 K) at 0.7 K/ps, under 0.3 GPa, and another, PET-MAD, annealed them. VASP, in r²SCAN+rVV10 without spin, then relaxed each glass's atoms and volume at 0 K. The melts were cooled under a load, which was chosen to bring six trial glasses near their measured densities. So fast a quench leaves more disorder than a real glass has, and the composition may really crystallise or unmix.", "cell": "Number 5 of 6. One cell's values scatter about the glass's.", "atoms_in_the_cell": {"As": 24, "Ga": 14, "Sb": 14, "Se": 48}, "structure": {"method": "A learned potential's quench, last relaxed in r²SCAN+rVV10 by our DFT code.", "cubic_cell_side_angstrom": 14.106, "positions_angstrom": {"As": [[13.25, 11.88, 12.72], [0.7, 4.81, 4.74], [3.41, 10.33, 3.89], [3.86, 7.76, 5.81], [9.88, 5.88, 9.68], [8.93, 11.37, 11.18], [4.4, 9.74, 0.25], [12.54, 4.19, 5.59], [3.84, 11.64, 1.83], [11.97, 8.05, 4.84], [12.24, 6.42, 6.66], [0.62, 6.36, 6.7], [3.27, 10.4, 12.24], [2.81, 12.92, 12.4], [5.35, 10.6, 10.74], [12.52, 10.2, 10.74], [4.34, 4.64, 9.25], [0.66, 9.29, 13.88], [12.81, 9.36, 1.29], [10.65, 9.79, 6.06], [6.01, 0.59, 2.97], [8.73, 8.47, 6.97], [6.28, 1.47, 0.59], [1.03, 12.81, 0.01]], "Ga": [[8.77, 8.14, 3.37], [12.85, 2.2, 2.65], [9.43, 2.98, 4.07], [9.12, 3.93, 12.42], [4.38, 4.51, 0.92], [12.92, 3.84, 12.1], [8.86, 0.34, 5.73], [6.73, 6.05, 4.69], [0.6, 4.95, 1.04], [8.16, 5.3, 1.26], [7.29, 13.25, 8.41], [7.5, 2.69, 9.31], [13.93, 0.51, 10.67], [0.09, 1.03, 0.09]], "Sb": [[6.23, 5.66, 10.98], [6.42, 12.19, 2.04], [0.38, 9.02, 4.87], [3.22, 8.83, 8.22], [8.09, 13.96, 11.65], [1.08, 4.45, 8.59], [5.65, 9.69, 5.28], [2.62, 12.19, 5.72], [2.47, 8.14, 1.36], [11.56, 13.35, 3.96], [3.88, 1.25, 8.2], [4.39, 2.81, 4.62], [11.52, 3.08, 8.84], [0.0, 7.39, 12.08]], "Se": [[14.08, 10.68, 2.89], [9.05, 6.59, 5.43], [11.72, 8.48, 12.15], [6.14, 5.92, 0.09], [13.34, 0.97, 4.62], [0.37, 9.19, 10.05], [9.67, 7.13, 1.48], [6.94, 3.12, 11.63], [8.4, 11.2, 8.88], [5.43, 8.41, 9.57], [2.52, 6.21, 9.9], [5.18, 5.85, 6.47], [3.64, 0.69, 3.26], [10.05, 8.18, 9.01], [4.28, 11.22, 7.5], [5.87, 13.79, 10.29], [11.45, 4.17, 3.38], [13.02, 5.12, 9.98], [12.67, 5.37, 13.88], [7.37, 4.13, 3.3], [13.36, 1.34, 8.5], [6.29, 7.95, 3.22], [0.99, 2.69, 1.8], [6.08, 13.31, 13.76], [0.43, 11.01, 6.54], [9.38, 3.38, 0.55], [5.93, 2.67, 7.55], [3.43, 2.68, 10.32], [7.12, 10.18, 12.3], [9.22, 2.65, 6.38], [3.68, 4.87, 3.18], [9.25, 6.26, 11.94], [9.06, 0.81, 9.21], [7.75, 5.19, 8.72], [11.94, 1.03, 0.83], [9.28, 0.65, 3.27], [0.03, 6.32, 2.95], [6.73, 13.44, 6.14], [11.72, 11.34, 0.36], [2.42, 2.61, 6.37], [1.59, 13.03, 10.29], [9.46, 10.34, 4.04], [10.71, 13.09, 6.38], [4.1, 2.29, 0.04], [2.54, 5.89, 13.93], [12.0, 13.65, 11.75], [10.94, 2.59, 11.44], [0.65, 2.31, 12.17]]}}, "density": {"method": "The volume that VASP's r²SCAN+rVV10 gave after the learned potential's quench.", "known_error": "It was about 4% under the measured density in 32 chalcogenide glasses and films.", "g_per_cm3": 4.89}, "thermal_conductivity": {"method": "Calculated by the harmonic theory of Allen and Feldman, in r²SCAN+rVV10 without spin, by our plane-wave PAW DFT code. That relaxed the cell's atoms again at its volume, to 0.003 eV/Å, and found its force constants by perturbation theory, at 420 eV and Γ. They were interpolated to 4×4×4 wavevectors, with the long-ranged forces of the Born charges. A mode's diffusivity sums its couplings to the others by the heat flux, and we gave that sum's delta function a Gaussian's standard deviation of 0.4 meV, which is four spacings of the lower half of the modes. The modes have Bose–Einstein statistics, and the structure is frozen at every temperature. Anharmonicity, the long free paths of sound waves, any electrons' heat and a film's interfaces are left out.", "known_error": "It usually reads low, and it failed its check on changes. For about 35 chalcogenide glasses and films at room temperature, it gave a median of about 0.75 of the measured value, and 0.6 to 1.15 for eight in ten. Most bulk selenides read about 0.7, as did Ge₂Sb₂Te₅, the best-measured film, while one laboratory's films and two Te-rich glasses mostly read high. It followed the changes among bulk Ge–Ga–Se glasses, but among like tellurides it did worse than assuming none. Other temperatures are unchecked, and many such glasses soften or crystallise below 600 K.", "at_300_k_w_per_m_k": 0.154, "along_x_y_and_z_at_300_k_w_per_m_k": [0.145, 0.159, 0.157], "by_temperature_w_per_m_k": {"100 K": 0.137, "150 K": 0.146, "200 K": 0.15, "250 K": 0.152, "300 K": 0.154, "400 K": 0.155, "500 K": 0.155, "600 K": 0.156}}, "dielectric_response": {"method": "Perturbation theory in r²SCAN+rVV10 by our DFT code, on one shifted k-point, with the ions' part from the harmonic modes at Γ. One soft mode can dominate that part in a cell.", "known_error": "These weren't checked against measurements, and defect levels in a quenched cell's gap can inflate them. In 99 chalcogenide cells the electronic constant was a median 6% above that of a method in VASP, and the static one 9%. In this cell, the program warned that the k-points may be too few for this response.", "electronic_dielectric_constant": 9.34, "static_dielectric_constant": 15.1, "mean_born_charges_e": {"As": 0.54, "Ga": 2.56, "Sb": 2.5, "Se": -1.74}}, "run_times": ["r²SCAN+rVV10 relaxation, perturbation theory with a field and Allen–Feldman sums in our DFT code (100 atoms): 3,554 s on 16 vCPUs (AMD EPYC)."]}